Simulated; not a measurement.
{"formula": "Co2ZnGa", "space_group": "P4/mmm", "property": "plasma frequency and Fermi velocity", "method": {"name": "r²SCAN", "program": "The DFT code and BoltzTraP2 26.3.1", "known_error": "In our tests on 28 metals, its plasma frequencies missed the measured ones by 13% in the median and were mostly too high, most of all in the magnets Fe and FeSn, at 1.7 and 2.6 times the measured."}, "notes": ["BoltzTraP2 interpolated the bands from 899 irreducible k-points. The sums over the Fermi surface are at 300 K, without spin–orbit coupling. The plasma frequency is Drude's, unscreened. All electrons are taken to have one mean free path λ, which isn't calculated. Correlations that make electrons heavier are left out.", "These are the figures of the magnetic order that is given, and can change much with that order.", "The remaining notes are on the crystal's structure and ground state.", "r²SCAN puts the magnetic metals Cr, Fe and Co too low in energy beside many of their compounds, so one that has been made can seem unstable, most of all where that element is among its competing phases.", "r²SCAN can give a metal moments that are too large, or that the real one lacks, and can choose the wrong order."], "caution": "The crystal's structure or ground state is in some doubt; see the notes after the results.", "values": {"plasma_frequency_eV": 3.96, "rms_fermi_velocity_1e5_m_per_s": 3.73, "resistivity_times_mean_free_path_1e-16_ohm_m2": 12.3, "lowest_plasma_frequency_eV": 3.82, "highest_plasma_frequency_eV": 4.03, "resistivity_times_mean_free_path_along_best_axis_1e-16_ohm_m2": 11.9, "resistivity_times_mean_free_path_along_worst_axis_1e-16_ohm_m2": 13.0}, "structure": {"cell": {"a": 2.896, "c": 5.623}, "sites": [["Co", "2g", 0, 0, 0.2548], ["Zn", "1c", 0.5, 0.5, 0], ["Ga", "1d", 0.5, 0.5, 0.5]], "relaxed_in": "r²SCAN", "starting_structure": "a calculated one from the Open Quantum Materials Database"}, "ground_state": {"method": "r²SCAN", "program": "dft", "energy_above_hull_meV_per_atom": 62, "magnetic_order": "antiferromagnetic"}, "notes_on_the_results": {"notes": ["The plasma frequency is 4.03 eV in the ab plane and 3.82 along c, with a root mean square of 3.96. On their own k-mesh, these sums have 0.51 states per eV and atom at the Fermi level.", "The resistivity times λ is 11.9 × 10⁻¹⁶ Ω m² in the ab plane and 13.0 along c, with a harmonic mean of 12.3.", "The remaining notes are on the crystal's structure and ground state.", "Another structure of this formula, one from the Materials Project in space group I4/mmm, lies 13 meV per atom below the crystal.", "In its magnetic order, a distortion strains the crystal by up to 3.0%, which is averaged out in the structure that is given."]}, "run_times": {"this_property": ["r²SCAN single point with band energies, 6 runs (8 atoms, 2,304 k-points, spin-polarised): from 18 s (bands at 449 k-points) to 44 s (bands at 320 k-points) on 16 vCPUs (AMD EPYC), summing to 2.8 min.", "BoltzTraP2, band interpolation and Boltzmann transport, 3 runs (8 atoms, 20 bands): from 9 s (141 irreducible k-points) to 10 s (899 irreducible k-points) on 4 vCPUs (AMD EPYC), summing to 29 s.", "Together these used 46 vCPU-minutes."]}}